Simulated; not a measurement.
{"material": "amorphous SiO₂/largely crystalline HfO₂ with an oxide layer of 50% Ag and 50% Dy", "family": "dipole layers between amorphous silica and largely crystalline hafnia", "design": {"dopant": "Ag", "codopant": "Dy", "share": 50}, "added_cations_1e14_per_cm2": {"Ag": 3.63, "Dy": 3.63}, "method": "Learned potentials made this structure. NEP89 quenched the two films, and PET-MAD relaxed them, and then, with every mass set to 25 u, melted the middle of the stack at 5000 K, held it at 3200 K for 4.5 ps, cooled it to 1400 K in 9 ps and then to 100 K, and relaxed it. r²SCAN in our DFT code at 500 eV (PAW, Γ point, dipole correction) then relaxed it for up to 12 steps, towards 0.12 eV/Å. Atoms tagged 0 stayed where the potentials put them, and those tagged 2 moved as one body. The undoped stacks' and crystalline oxides' values were calculated beforehand in our DFT code, with the same PAW files. A threshold shift is the vacuum step of a blank, which is the same stack with a layer of HfO₂, less this stack's. The learned potential is poor for open 4f shells, so it melted Y in place of Dy, and only the DFT relaxation tells the two apart. There Dy is trivalent, with its 4f electrons held in the core, so their levels are left out of the gap.", "check_against_measurements": "This method missed its check: for six elements, differences between mean shifts were 0.32 V off, where 0.25 was allowed and predicting no change gives 0.44. That supports a large change's direction, and not its size. The other quantities are unchecked. No measured shift was compared for Ag. Measured with Dy alone, in other stacks: about −0.25 V from a 1 nm cap, of which an unknown share reached the interface (Van Elshocht et al., Journal of Vacuum Science and Technology B 27, 209, 2009).", "limits": "There is no silicon channel, gate metal or fixed charge, and the layer was put at the interface by hand. The potentials have no explicit long-range electrostatics. PET-MAD's energies favour large dipoles more than r²SCAN's do, so it probably exaggerates differences between layers. The slab's free faces can set its gap. The melt's height is fixed by an assumed volume for each oxide, which the added thickness mostly repeats.", "note": "This is one small glass. Its step scatters from glass to glass by 0.6 to 1.2 V, depending on the layer, so only the mean of many is a prediction. A state's shares are as our DFT code divides it among the atoms, and another division would give other shares.", "caution": "Some of these results are doubtful; see the notes after them.", "zero_of_the_shifts": "The blank only adds HfO₂ to HfO₂, which should shift nothing, yet its vacuum step lies 0.26 ± 0.05 V from that of the stack with no layer, for an unknown cause. So the zero of these shifts is unsure by about that much, and those from the blank were mostly more negative than the measured ones.", "threshold_shift_of_all_cells_V": {"mean": -0.834, "standard_error": 0.084, "cells": 120, "mean_from_the_stack_with_no_layer": -0.566}, "r2SCAN": {"vacuum_step_hafnia_less_silica_eV": -1.829, "slab_gap_eV": 2.985, "highest_filled_state_shares": {"O": 0.94, "Si": 0.04, "Hf": 0.0, "Dy": 0.01, "Ag": 0.0}, "lowest_empty_state_shares": {"O": 0.46, "Si": 0.02, "Hf": 0.14, "Dy": 0.02, "Ag": 0.36}, "threshold_shift_V": 0.477, "largest_force_left_eV_per_angstrom": 0.11, "dopants": {"Ag": {"effective_coordination_number": 3.08, "oxygen_bond_angstrom": 2.3, "share_of_its_oxygens_on_Si": 0.36, "share_of_its_oxygens_on_Hf": 0.79}, "Dy": {"effective_coordination_number": 5.21, "oxygen_bond_angstrom": 2.258, "share_of_its_oxygens_on_Si": 0.35, "share_of_its_oxygens_on_Hf": 0.7}}, "Si_O_Si_bridges": 43, "oxygens_on_one_Si": 10, "O_O_bonds": 0}, "structure_from_the_learned_potentials": {"cell_angstrom": [10.5, 10.5, 29.0], "elements": "O O O O Si O O Si O Si O Si O O O O O Si Si O O Si Si Si O Si O O O Si O O O Si Si O O O Si O Si O O Si O Si O O Si O O O O O Si O O O O O O Si O Si Si O O O Si O O Si O O Hf O O O O O Hf O Hf Hf O O O Hf Hf O Hf Hf O O Hf Hf O O O O O O O O O Hf O O Hf Hf O O O O O O O Hf O O O Hf Hf Hf O Hf Hf O O O Hf O O O Hf O O O Hf O Hf O Hf O Dy O Dy Ag Ag O O O Ag O Dy Dy O O Ag O", "tags": "1110101011001110101010100111111101010000011100000000000110011100111100011122121222121121222221111111221212212122121121211121112222122112211121221111111111111111", "positions_angstrom": [[2.92, 5.38, 11.512], [9.036, 4.423, 11.533], [10.065, 0.411, 11.814], [5.884, 2.443, 5.619], [0.871, 0.202, 10.867], [0.564, 1.267, 5.534], [8.15, 2.247, 12.626], [8.22, 1.629, 8.419], [8.999, 6.098, 9.492], [3.285, 6.086, 10.135], [4.979, 0.571, 7.385], [3.121, 4.092, 7.802], [7.567, 8.132, 9.836], [0.741, 9.338, 9.976], [2.152, 7.154, 13.128], [8.508, 2.124, 5.38], [7.044, 2.162, 15.411], [9.2, 8.319, 5.996], [1.764, 8.464, 9.073], [8.0, 7.351, 5.39], [5.161, 0.393, 10.098], [5.835, 0.018, 8.638], [8.424, 3.853, 12.898], [1.862, 1.843, 8.896], [3.276, 1.653, 5.75], [4.472, 8.12, 8.942], [8.409, 1.729, 10.043], [3.497, 4.896, 9.121], [0.318, 6.284, 11.425], [1.596, 5.887, 12.288], [1.256, 4.643, 13.25], [2.021, 6.982, 9.67], [7.012, 6.582, 7.668], [9.244, 6.004, 11.104], [3.934, 6.487, 6.289], [3.243, 9.145, 9.212], [9.583, 1.3, 7.616], [5.411, 6.386, 5.595], [4.66, 1.943, 6.569], [0.157, 7.94, 5.347], [6.974, 6.236, 6.066], [7.034, 4.605, 13.266], [3.192, 1.998, 9.824], [0.368, 4.578, 14.606], [1.915, 0.639, 7.805], [9.534, 1.0, 6.013], [1.792, 3.168, 7.934], [2.84, 7.321, 5.43], [8.152, 7.243, 8.628], [7.395, 0.229, 8.231], [2.162, 9.77, 5.544], [4.149, 7.168, 7.731], [7.429, 4.682, 5.748], [3.195, 5.057, 6.514], [1.643, 8.293, 5.927], [4.488, 1.592, 12.314], [4.592, 7.116, 10.254], [9.048, 9.944, 5.745], [7.467, 2.858, 7.661], [2.146, 8.588, 17.809], [2.419, 0.223, 11.49], [8.562, 1.051, 11.534], [4.41, 3.12, 7.658], [1.981, 0.748, 6.159], [3.858, 1.038, 10.958], [0.693, 1.522, 9.925], [5.725, 8.936, 8.493], [6.068, 7.093, 14.05], [7.337, 3.072, 6.053], [9.196, 7.953, 7.599], [1.437, 8.235, 7.524], [6.501, 5.61, 14.461], [6.138, 0.572, 18.062], [7.584, 4.715, 18.446], [2.19, 0.452, 23.225], [0.437, 6.85, 23.649], [8.938, 3.014, 17.193], [2.193, 9.698, 21.641], [5.37, 8.506, 17.614], [5.691, 9.706, 21.637], [9.189, 0.453, 23.223], [5.69, 7.179, 21.838], [2.187, 9.647, 19.532], [5.69, 0.456, 23.221], [7.208, 2.918, 20.128], [0.753, 0.302, 18.748], [5.69, 1.929, 21.831], [7.064, 3.83, 16.501], [7.441, 8.292, 22.121], [7.441, 4.41, 23.594], [5.69, 5.705, 23.226], [0.442, 3.038, 22.123], [3.941, 4.409, 23.598], [1.271, 9.045, 14.976], [9.406, 9.774, 19.46], [5.456, 8.811, 15.307], [8.367, 6.896, 12.106], [7.666, 5.625, 15.639], [2.764, 2.967, 17.879], [7.243, 9.562, 15.414], [0.44, 4.408, 23.594], [9.191, 7.174, 21.828], [0.453, 8.582, 20.069], [7.443, 6.852, 23.648], [9.44, 9.142, 17.54], [7.441, 3.042, 22.12], [2.19, 7.171, 21.835], [7.502, 8.815, 19.828], [3.939, 8.29, 22.125], [8.896, 3.148, 19.173], [7.44, 9.66, 23.596], [0.439, 9.658, 23.592], [0.417, 3.341, 19.591], [2.19, 1.921, 21.833], [4.003, 3.335, 20.072], [3.91, 8.371, 19.895], [3.938, 6.851, 23.653], [3.758, 7.201, 18.047], [9.191, 1.924, 21.833], [5.498, 3.147, 17.656], [2.311, 5.826, 18.439], [0.811, 9.873, 16.709], [3.94, 3.042, 22.123], [1.956, 7.268, 15.029], [10.145, 0.811, 16.061], [5.624, 9.628, 19.263], [2.19, 5.702, 23.226], [5.69, 4.457, 21.639], [3.939, 1.601, 23.649], [3.941, 9.659, 23.598], [2.301, 4.164, 19.397], [7.439, 1.603, 23.646], [9.188, 9.702, 21.638], [3.817, 0.343, 19.067], [5.734, 4.183, 19.432], [9.191, 4.451, 21.637], [0.44, 1.599, 23.652], [5.267, 9.454, 13.424], [4.218, 1.386, 17.373], [3.748, 7.318, 15.94], [9.19, 5.704, 23.22], [1.249, 3.639, 15.561], [0.441, 8.287, 22.12], [2.192, 4.45, 21.642], [8.049, 0.647, 16.702], [4.751, 0.326, 15.661], [0.771, 2.319, 17.156], [8.568, 7.488, 16.356], [2.977, 0.034, 14.012], [2.313, 0.761, 16.625], [5.449, 4.659, 15.294], [0.374, 6.069, 15.282], [7.594, 6.824, 18.925], [8.8, 1.118, 18.984], [6.82, 8.29, 11.85], [6.113, 0.975, 13.655], [9.421, 3.979, 14.189], [5.048, 5.913, 18.862], [3.383, 4.164, 15.421], [7.483, 10.444, 12.005]]}, "structure_after_r2SCAN": {"cell_angstrom": [10.5, 10.5, 29.0], "elements": "O O O O Si O O Si O Si O Si O O O O O Si Si O O Si Si Si O Si O O O Si O O O Si Si O O O Si O Si O O Si O Si O O Si O O O O O Si O O O O O O Si O Si Si O O O Si O O Si O O Hf O O O O O Hf O Hf Hf O O O Hf Hf O Hf Hf O O Hf Hf O O O O O O O O O Hf O O Hf Hf O O O O O O O Hf O O O Hf Hf Hf O Hf Hf O O O Hf O O O Hf O O O Hf O Hf O Hf O Dy O Dy Ag Ag O O O Ag O Dy Dy O O Ag O", "tags": "1110101011001110101010100111111101010000011100000000000110011100111100011122121222121121222221111111221212212122121121211121112222122112211121221111111111111111", "positions_angstrom": [[2.928, 5.27, 11.472], [8.95, 4.288, 11.414], [10.042, 0.346, 11.787], [5.884, 2.443, 5.619], [0.843, 0.18, 10.827], [0.564, 1.267, 5.534], [8.048, 2.096, 12.557], [8.22, 1.629, 8.419], [8.99, 6.062, 9.447], [3.285, 6.066, 10.142], [4.979, 0.571, 7.385], [3.121, 4.092, 7.802], [7.562, 8.101, 9.84], [0.712, 9.319, 9.939], [2.099, 6.888, 13.165], [8.508, 2.124, 5.38], [6.914, 1.884, 15.309], [9.2, 8.319, 5.996], [1.766, 8.449, 9.072], [8.0, 7.351, 5.39], [5.152, 0.402, 10.089], [5.835, 0.018, 8.638], [8.33, 3.7, 12.767], [1.862, 1.843, 8.896], [3.276, 1.653, 5.75], [4.471, 8.112, 8.946], [8.404, 1.666, 10.039], [3.522, 4.91, 9.098], [0.306, 6.086, 11.369], [1.571, 5.673, 12.242], [1.207, 4.381, 13.129], [2.022, 6.978, 9.704], [7.012, 6.582, 7.668], [9.224, 5.875, 11.048], [3.934, 6.487, 6.289], [3.241, 9.133, 9.221], [9.583, 1.3, 7.616], [5.411, 6.386, 5.595], [4.66, 1.943, 6.569], [0.157, 7.94, 5.347], [6.974, 6.236, 6.066], [6.923, 4.418, 13.124], [3.18, 2.003, 9.829], [0.307, 4.286, 14.475], [1.915, 0.639, 7.805], [9.534, 1.0, 6.013], [1.792, 3.168, 7.934], [2.84, 7.321, 5.43], [8.152, 7.243, 8.628], [7.395, 0.229, 8.231], [2.162, 9.77, 5.544], [4.149, 7.168, 7.731], [7.429, 4.682, 5.748], [3.195, 5.057, 6.514], [1.643, 8.293, 5.927], [4.447, 1.538, 12.313], [4.592, 7.102, 10.26], [9.048, 9.944, 5.745], [7.467, 2.858, 7.661], [1.985, 8.221, 17.616], [2.391, 0.189, 11.45], [8.52, 0.917, 11.492], [4.41, 3.12, 7.658], [1.981, 0.748, 6.159], [3.836, 1.017, 10.941], [0.681, 1.519, 9.915], [5.725, 8.935, 8.519], [5.961, 6.861, 13.947], [7.337, 3.072, 6.053], [9.196, 7.953, 7.599], [1.437, 8.235, 7.524], [6.375, 5.37, 14.343], [5.969, 0.312, 17.958], [7.446, 4.393, 18.309], [2.019, 0.118, 23.062], [0.266, 6.516, 23.486], [8.803, 2.698, 17.067], [2.022, 9.364, 21.478], [5.243, 8.254, 17.48], [5.52, 9.372, 21.474], [9.018, 0.119, 23.06], [5.519, 6.845, 21.675], [2.018, 9.274, 19.355], [5.519, 0.121, 23.059], [7.038, 2.598, 19.968], [0.597, -0.043, 18.606], [5.519, 1.595, 21.669], [6.93, 3.554, 16.37], [7.27, 7.958, 21.958], [7.27, 4.076, 23.431], [5.519, 5.371, 23.063], [0.271, 2.704, 21.96], [3.77, 4.075, 23.435], [1.084, 8.732, 14.853], [9.247, 9.446, 19.31], [5.326, 8.563, 15.159], [8.359, 6.749, 12.075], [7.542, 5.352, 15.516], [2.596, 2.649, 17.732], [7.117, 9.278, 15.304], [0.269, 4.074, 23.431], [9.02, 6.84, 21.665], [0.284, 8.231, 19.906], [7.272, 6.518, 23.485], [9.267, 8.839, 17.395], [7.27, 2.708, 21.957], [2.019, 6.837, 21.672], [7.334, 8.514, 19.68], [3.768, 7.956, 21.962], [8.748, 2.831, 19.042], [7.27, 9.326, 23.433], [0.268, 9.324, 23.429], [0.265, 3.015, 19.443], [2.019, 1.587, 21.67], [3.843, 3.028, 19.911], [3.753, 8.036, 19.738], [3.767, 6.517, 23.49], [3.685, 6.891, 17.9], [9.02, 1.59, 21.671], [5.328, 2.87, 17.497], [2.248, 5.498, 18.282], [0.631, 9.578, 16.561], [3.769, 2.707, 21.96], [1.842, 6.995, 15.044], [9.972, 0.502, 15.906], [5.455, 9.356, 19.131], [2.019, 5.367, 23.064], [5.519, 4.123, 21.476], [3.768, 1.267, 23.486], [3.77, 9.325, 23.435], [2.141, 3.842, 19.238], [7.268, 1.268, 23.484], [9.017, 9.368, 21.475], [3.63, 0.011, 18.92], [5.58, 3.867, 19.277], [9.02, 4.117, 21.474], [0.269, 1.265, 23.489], [5.191, 9.252, 13.286], [4.048, 1.089, 17.242], [3.693, 7.021, 15.814], [9.019, 5.37, 23.058], [1.147, 3.27, 15.388], [0.27, 7.953, 21.957], [2.021, 4.116, 21.479], [7.889, 0.363, 16.596], [4.605, 0.062, 15.533], [0.594, 2.006, 17.005], [8.472, 7.202, 16.161], [2.84, -0.238, 13.883], [2.148, 0.437, 16.503], [5.327, 4.401, 15.156], [0.313, 5.734, 15.232], [7.414, 6.536, 18.71], [8.658, 0.798, 18.844], [6.789, 8.138, 11.824], [6.046, 0.766, 13.546], [9.33, 3.787, 14.053], [5.008, 5.641, 18.698], [3.28, 3.828, 15.291], [7.462, 10.284, 11.948]]}, "notes_on_the_results": {"known_limit": "Where our DFT code holds a lanthanide's 4f shell in the core, it uses pslibrary's PAW files with an added f projector. That projector was set by agreement with VASP, so a repeat in VASP isn't wholly independent. "}, "run_times": ["melt and quench of 2 cells with the learned potential PET-MAD, 64 runs (160 atoms): 2,062 to 4,887 s each on 4 vCPUs (AMD EPYC, Intel Xeon).", "r²SCAN relaxation in our DFT code, 120 runs (160 atoms): 135 to 909 s each on 16 vCPUs (AMD EPYC, Intel Xeon).", "HSE06 single point in our DFT code, 3 runs (160 atoms): 547 to 818 s each on 16 vCPUs (AMD EPYC)."]}